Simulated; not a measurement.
{"property": "core-level binding energies and their shifts (XPS)", "surface": "bare bixbyite In₂O₃(111)", "species": "O (oxygen atom), adsorbed whole. It is bonded to 1 In and 1 O of the surface. Within the slab 1 In–O bond opened.", "structure_from": "r²SCAN+rVV10 in our DFT code relaxed it, after a search with a learned potential. It's the lowest structure found in which the adsorbate stays whole, and its reactions, which may lead lower, weren't searched for. In that functional it lies at -2.21 eV from the clean slab and the free adsorbate.", "series": ["Core levels after adsorption of single atoms on bare bixbyite In₂O₃(111), changing the element", "Core levels after adsorption of OHx on bare bixbyite In₂O₃(111), changing the number of H", "Core levels after adsorption of O on bare oxides, changing the oxide", "Core levels after adsorption of O on bixbyite In₂O₃(111), changing how the surface is ended"], "slab": "The slab was cut from the bulk crystal, with 3 trilayers, of which the lowest is held. Its back is bare and relaxed. Here its cell has 73 O and 48 In in all, on 1.78 nm², which makes 0.56 of the added species per nm².", "definition": "A binding energy is the energy that takes one electron out of that atom's core shell, with the other electrons relaxed and the nuclei held, as in the main line of an X-ray photoelectron spectrum (XPS). It counts from the clean face's vacuum level, with the substrate's own lines held where they are on the clean face, as spectra are aligned in practice. A measured spectrum counts from the sample's Fermi level, and so lies several eV lower, so it's the distances between the lines here, the substrate's included, that compare with one. A shift is this line less the other, so that a positive one is a higher binding energy. Its initial-state part is the change in the depth of the shell's Kohn–Sham level without a hole, and its final-state part is the rest, which is negative where the hole is better screened. Satellites, multiplets and vibrations are left out.", "method": "Plane-wave PAW DFT in VASP 6.6.1, in r²SCAN, HSE06 and PBEsol, all on that one structure, with a cutoff of 450 eV, real-space projectors, Gaussian smearing of 0.05 eV, the Γ point, and the Coulomb kernel cut off across the vacuum. The PAW files are O and In_d. Each energy is the difference of two self-consistent total energies, with and without the hole (ΔSCF). The hole is spherical and has no spin, and the rest of the core is frozen. The runs have no spin. The electron leaves the slab. Our own classical correction turns the thin slab, with a hole in every cell, into a thick solid with one hole. It treats the hole as a charge in a layered dielectric (after Komsa and Pasquarello, Phys. Rev. Lett. 110, 095505, 2013), whose permittivity is the slab's own answer to a field in r²SCAN. With a hole the bands' fillings are held, with few or no empty bands, so VASP's warnings of too few bands and of their order are expected. The energy is minimised until a step gains under 3 meV, or for at most 16 steps (twice, if those still gain over 30), in PBEsol from the ground state's orbitals, and then in each other functional from the last one's. That aims at the state which grows out of the ground state, though where the hole pulls an empty level down, electrons can drift into it. Charges are Bader's, from critic2, and count the hole's own. They're only a rough guide to a shift, since a hole makes its atom's basin swell, and the border between two atoms of one element moves easily. So a species' gain of Bader electrons overstates what the hole draws from the slab, most of all where its atom is bonded to the surface. A bond here is a distance within about 0.4 Å of the sum of two covalent radii.", "scale": "The calculation gives only differences, so each functional is made to match one measured line of each element, which no shift depends on: O 1s at 539.9 eV in H2O gas (as given by Ozaki et al., 2016); In 3d5/2 at 443.9 eV from the Fermi level in indium (as given by the X-Ray Data Booklet), with HSE06 made to match r²SCAN on InMe3 gas instead. ", "known_errors": "Our lab check was on OH, water and small molecules on oxides, half of them on TiO₂. r²SCAN missed 14 measured shifts between two lines of one element in one sample by 0.30 eV on average, or 11% of their mean size (HSE06 by 0.31 eV and PBEsol by 0.29 eV), and by 1.1 at most, and had the right sign in 14 of the 14 of 0.2 eV or more. It missed 4 distances between lines of unlike elements by 0.34 eV on average, or 0.16% (HSE06 by 0.26 eV and PBEsol by 0.53 eV), and by 0.5 at most. That met our own marks. The scale of In is set in a metallic crystal, and carries over to other materials less well. On such scales r²SCAN's binding energies of gases were off from measurements by -0.1 to +0.1 eV for Sn, -1.2 to -0.3 eV for Ti, -1.1 to -0.3 eV for Cr, +0.3 to +0.4 eV for Fe and +0.2 to +0.9 eV for Co (at most 0.3%), and no other element was tested. A distance between such a line and another element's has that error too, and shifts between like compounds should be surer. On the molecules by which we chose the PAW files, r²SCAN's shifts differed on average from those of all-electron PySCF, whose whole core relaxes, by 0.03 eV for O (2%; 8 molecules; 0.05 eV in the final-state part alone) and 0.04 eV for In (2%; 3 molecules; 0.08 eV in the final-state part alone). In tests on a few insulators and semiconductors, a line moved by 0.03 eV on average and 0.16 at most with the holes twice as far apart, at the same coverage (21 holes, in PBEsol); by 0.03 eV on average and 0.10 at most with a thicker slab (9 holes, in PBEsol); by 0.01 eV on average and 0.08 at most with a finer k-mesh (15 holes, in PBEsol); by 0.03 eV on average and 0.13 at most with a cutoff of 600 eV and exact projectors (9 holes, in r²SCAN). Between our thin slabs of one compound, the distance of the substrate's own lines from each other varies by up to about 0.4 eV (0.7 in SrTiO₃). No shift of a surface species from a free molecule was checked against measurements, and such a one also has the error of the face's vacuum level. The lines are for this coverage, and include the field of the species in the other cells. In three PBEsol tests outside metals, a quarter of the coverage moved a line by 0.14 to 0.37 eV, or 14 to 27% of the species' change to the vacuum level. A line also depends on its structure: bonds 0.02 Å shorter moved one molecule's Hf 4f by 0.22 eV.", "substrate": {"about": "Its own lines are of a hole on one atom near the clean slab's middle, which is only 4 Å under its outermost atoms, moved by their initial-state shifts to the mean of that element's atoms there.", "binding_energy_eV": {"In 3d5/2": {"r²SCAN": 449.37, "HSE06": 449.38, "PBEsol": 449.3}, "O 1s": {"r²SCAN": 534.94, "HSE06": 534.9, "PBEsol": 535.11}}, "standard_deviation_of_those_atoms'_levels_in_r²SCAN_eV": {"In": 0.1, "O": 0.14}, "electronic_permittivity_in_the_slab's_middle_in_r²SCAN": 4.5, "change_of_the_vacuum_level_from_the_clean_face's_in_r²SCAN_eV": 0.27}, "lines": [{"line": "O 1s", "atom": "O1", "which_is": "O, bonded to O and In of the surface", "atoms_like_it_with_itself": 1, "bond_lengths_ang": {"surface O": [1.48], "surface In": [2.06]}, "height_over_the_clean_face's_outermost_heavy_atom_ang": 0.8, "binding_energy_eV": {"r²SCAN": 535.68, "HSE06": 535.68, "PBEsol": 535.9}, "shifts": [{"from": "the substrate's own line", "eV": {"r²SCAN": 0.74, "HSE06": 0.78, "PBEsol": 0.79}, "initial-state_part_in_r²SCAN_eV": 0.11, "final-state_part_in_r²SCAN_eV": 0.63}, {"from": "free H2O's O bonded to 2 H", "eV": {"r²SCAN": -4.22, "HSE06": -4.22, "PBEsol": -4.0}, "initial-state_part_in_r²SCAN_eV": -0.09, "final-state_part_in_r²SCAN_eV": -4.13}], "in_r²SCAN": {"bader_charge_without_and_with_the_hole_e": [-0.59, -0.32], "species'_gain_of_bader_electrons_with_the_hole": 0.73, "correction_for_the_hole's_images_already_included_eV": 1.73}}, {"line": "In 3d5/2", "atom": "In2", "which_is": "surface In bonded to 4 O, and to O of the species", "atoms_like_it_with_itself": 1, "bond_lengths_ang": {"O": [2.11, 2.14, 2.16, 2.18], "species O": [2.06]}, "height_over_the_clean_face's_outermost_heavy_atom_ang": -0.9, "binding_energy_eV": {"r²SCAN": 449.08, "HSE06": 449.12, "PBEsol": 449.07}, "shifts": [{"from": "the substrate's own line", "eV": {"r²SCAN": -0.28, "HSE06": -0.27, "PBEsol": -0.22}, "initial-state_part_in_r²SCAN_eV": -0.4, "final-state_part_in_r²SCAN_eV": 0.12}], "in_r²SCAN": {"bader_charge_without_and_with_the_hole_e": [1.86, 2.29], "correction_for_the_hole's_images_already_included_eV": 1.64}}, {"line": "O 1s", "atom": "O3", "which_is": "surface O bonded to 2 In, and to O of the species", "atoms_like_it_with_itself": 1, "bond_lengths_ang": {"In": [2.15, 2.17], "species O": [1.48]}, "height_over_the_clean_face's_outermost_heavy_atom_ang": 0.2, "binding_energy_eV": {"r²SCAN": 536.13, "HSE06": 536.05, "PBEsol": 536.4}, "shifts": [{"from": "the substrate's own line", "eV": {"r²SCAN": 1.19, "HSE06": 1.15, "PBEsol": 1.3}, "initial-state_part_in_r²SCAN_eV": 0.58, "final-state_part_in_r²SCAN_eV": 0.61}], "in_r²SCAN": {"bader_charge_without_and_with_the_hole_e": [-0.71, -0.42], "correction_for_the_hole's_images_already_included_eV": 1.72}}], "agreement_of_the_functionals": {"shifts_whose_sign_they_agree_on": 4, "shifts_whose_sign_they_disagree_on": 0, "their_mean_span": "0.12 eV, or 7% of the shifts' mean size"}, "clean_face's_top_atoms'_binding_energies_in_r²SCAN_eV": ["O bonded to 3 In, 0.0 Å deep: 534.11", "In bonded to 6 O, 0.8 Å deep: 448.85", "In bonded to 6 O, 1.1 Å deep: 449.18", "In bonded to 5 O, 0.9 Å deep: 449.55", "O bonded to 4 In, 1.8 Å deep: 534.76", "O bonded to 3 In, 0.4 Å deep: 534.51", "O bonded to 3 In, 0.5 Å deep: 534.94"], "structure": {"about": "In Å, with z along the outward normal. The atoms with lines are numbered, and the rest of the species and the slab's nearest atoms follow.", "cell_ang": [[14.324, 0.0, 0.0], [-7.162, 12.405, 0.0], [0.0, 0.0, 19.0]], "atoms": ["O1 0.00 0.00 0.00", "In2 -0.36 -1.11 -1.70", "O3 -0.03 1.35 -0.59", "O 0.23 -3.02 -2.40", "O -1.77 0.10 -2.75", "In 1.57 1.86 -1.92", "O -2.14 -2.23 -1.23", "In -1.86 2.00 -1.57", "O 1.45 -0.29 -2.60", "O -0.19 2.88 -2.84", "O 1.85 3.83 -1.15", "O -1.77 4.00 -0.79", "In -3.63 -0.85 -1.84", "In -1.64 -4.19 -1.65", "In -0.03 4.71 -1.74", "O 3.47 1.16 -1.29", "O -3.59 1.02 -0.78"]}, "run_times": ["the ground state of a slab in VASP, in PBEsol and then r²SCAN and then HSE06, with its answer to a field (121 atoms): 3,220 s on 16 vCPUs (Intel Xeon).", "a core hole of a slab in VASP, in PBEsol and then r²SCAN and then HSE06, 3 runs (121 atoms): 2,311 to 3,039 s each on 16 vCPUs (AMD EPYC, Intel Xeon)."]}